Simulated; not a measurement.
{"formula": "K4NiBr6", "space_group": "R-3c", "property": "orbital make-up of the electronic states", "method": {"name": "r²SCAN+U+rVV10 (U = 2.4 eV on Ni), with Löwdin's projections of the states", "program": "our DFT code", "known_error": "In our tests on eleven compounds of Cr to Ni, VASP's U, which acts on other orbitals than our DFT code's, gave the d states 1 to 9 points more of the valence edge, in one made the lowest empty state another band's, and moved the d states' centre up by up to 0.4 eV and the anion's p down by up to 0.6 in the five where those were compared, while another choice of orbitals often changes a share by 10 to 60% of itself."}, "notes": ["Our DFT code projects the states on free atoms' orbitals, made orthogonal by Löwdin's method, and our own script averages over energy, so counts and shares are approximate.", "A shell's centre is the mean energy of the middle 80% of its filled states, over all its element's atoms, and its marks are the means around their 10% and 90% points. Its count includes its share of the bonds, so a formally empty shell has one too.", "Energies are from the valence-band top, and states are counted down to −12 eV, or −17 for K 3p and Br 4p. A shell may have gaps between its marks, so its centre is a mean and needn't be a level. Weight in a distant band can pull a mark far out, and the centre too.", "The U lowers the filled states of the shell that it acts on and raises the empty ones, so these figures depend on its size.", "The shares of the highest filled and the lowest empty state are means over any states that are degenerate with them. Those within 0.3 eV can differ, since a flatter band nearby can outweigh that state.", "The rest of the states lies in shells that aren't named, such as most elements' outer s, or in no orbital, as between the atoms. Most metals' empty p shells aren't projected on, so their neighbours' counts and shares take in part of that weight.", "These states are calculated without spin–orbit coupling, which would split Br 4p.", "The remaining notes are on the crystal's structure and ground state.", "In our tests on five chlorides and bromides, the gap in r²SCAN with a U was up to 1.5 eV too narrow.", "r²SCAN+U+rVV10 can choose the wrong magnetic order, or give one to a crystal that really has none."], "caution": "The crystal's structure or ground state is in some doubt; see the notes after the results.", "structure": {"cell": {"a": 12.359, "c": 15.368}, "sites": [["K", "6a", 0, 0, 0.25], ["K", "18e", 0.3774, 0, 0.25], ["Ni", "6b", 0, 0, 0], ["Br", "36f", 0.0311, 0.1865, 0.4021]], "relaxed_in": "r²SCAN+U+rVV10 (U = 2.4 eV on Ni)", "starting_structure": "a guess, made by putting other elements into another crystal's structure, and relaxing or resizing it with learned potentials"}, "values": {"filled_shells": {"K 3p": {"electrons_per_atom": 6.0, "centre_eV": -11.99, "lower_mark_eV": -12.1, "upper_mark_eV": -11.8}, "Ni 3d": {"electrons_per_atom": 8.3, "centre_eV": -3.28, "lower_mark_eV": -4.9, "upper_mark_eV": -1.3}, "Br 4p": {"electrons_per_atom": 5.7, "centre_eV": -1.19, "lower_mark_eV": -2.7, "upper_mark_eV": -0.3}}, "shares_within_0.3_eV_of_the_valence_band_top_percent": {"Br 4p": 96, "Ni 3d": 3, "the rest": 1}, "shares_within_0.3_eV_of_the_conduction_band_bottom_percent": {"Ni 3d": 80, "Br 4p": 17, "the rest": 3}, "shares_of_the_highest_filled_state_percent": {"Br 4p": 92, "Ni 3d": 7, "the rest": 1}, "shares_of_the_lowest_empty_state_percent": {"Ni 3d": 82, "Br 4p": 14, "the rest": 4}, "other_spins_edge_below_the_valence_band_top_eV": 0.2, "other_spins_edge_above_the_conduction_band_bottom_eV": 1.62, "top_and_bottom_have_opposite_spins": true}, "ground_state": {"method": "r²SCAN+U+rVV10", "program": "our DFT code", "energy_above_hull_meV_per_atom": 10, "magnetic_order": "ferromagnetic", "kind_of_order_is_decided_in_this_method": false}, "notes_on_the_results": {"notes": ["The highest energy at which K 3p holds most of the states is −11.75 eV, and the next band begins 6.85 eV above that.", "The remaining notes are on the crystal's structure and ground state.", "The magnetic order is undecided, since the lowest states are too close to rank with confidence. The spins lie 7.6 Å or more apart and hardly couple, so they would be paramagnetic at all but the lowest temperatures.", "The gap depends on the order: in r²SCAN+U+rVV10 and on the same k-points, another state, with opposed spins and no net moment, has a gap that is 0.08 eV wider."]}, "run_times": {"this_property": ["Our DFT code, r²SCAN+U+rVV10 single point with density of states (22 atoms, 3×3×3 k-mesh, 7×7×7 k-mesh for the density of states, spin-polarised): 2.2 min on 16 vCPUs (Intel Xeon)."]}}